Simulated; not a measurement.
{"formula": "GdMnB4", "space_group": "Pbam", "property": "magnetic ground state among collinear orders", "method": {"name": "r²SCAN", "program": "dft", "known_error": "On metals of V to Ni other than oxides and halides in our tests, it told rightly whether a magnet has a net moment or is an antiferromagnet in 82 of 96, made strong magnets' net moments 14% too large on average, and gave moments to 13 of 22 that have no magnetic order. Its competing phases and elements may have used one too. Put on one zero, their energies agreed within 0.13 meV per atom in nine of ten, but about one magnetic run in fifty ended in another state."}, "notes": ["The moments are spins alone, and a site's is that within a sphere whose radius is about 0.4 of its atom's shortest bond.", "Moments that are too large can reverse the polarisation's sign, as they do in iron.", "In our tests r²SCAN made most magnetic metals' net moments too large, a few by over half. A weak moment can be several times too large, and even a large one may not be real."], "caution": "Some of these results are doubtful; see the notes after them.", "structure": {"cell": {"a": 5.973, "b": 11.568, "c": 3.422}, "sites": [["Gd", "4g", 0.1261, 0.1506, 0], ["Mn", "4g", 0.1313, 0.4139, 0], ["B", "4h", 0.0227, 0.6899, 0.5], ["B", "4h", 0.1121, 0.5462, 0.5], ["B", "4h", 0.1397, 0.9674, 0.5], ["B", "4h", 0.2181, 0.8157, 0.5]], "relaxed_in": "r²SCAN", "starting_structure": "a measured one from the Crystallography Open Database"}, "values": {"magnetic_order": "ferrimagnetic", "kind_of_order_is_decided_in_this_method": false, "net_moment_μB_per_formula_unit": 5.09, "magnetisation_T": 1.0, "site_moments_μB": {"Gd": 6.99, "Mn": -2.1}, "spin_polarisation_at_fermi_level_percent": -26, "list_of_orders": [{"order": "the ground state's order (spins opposed in none of the Mn–Mn pairs at 2.52 Å, none at 4.83 Å, none of the Gd–Gd pairs at 3.77 Å and all of the Gd–Mn pairs at 3.05 Å)", "energy_meV_per_magnetic_atom": -55}, {"order": "spins opposed in none of the Mn–Mn pairs at 2.52 Å, 2/3 at 4.83 Å, all of the Gd–Gd pairs at 3.77 Å and half of the Gd–Mn pairs at 3.05 Å", "energy_meV_per_magnetic_atom": -50}, {"order": "spins opposed in none of the Mn–Mn pairs at 2.52 Å, 2/3 at 4.83 Å, half of the Gd–Gd pairs at 3.77 Å and half of the Gd–Mn pairs at 3.05 Å", "energy_meV_per_magnetic_atom": -44}, {"order": "parallel spins", "energy_meV_per_magnetic_atom": 0}, {"order": "spins opposed in all of the Mn–Mn pairs at 2.52 Å, all at 4.83 Å, none of the Gd–Gd pairs at 3.77 Å and half of the Gd–Mn pairs at 3.05 Å", "energy_meV_per_magnetic_atom": 21}]}, "ground_state": {"method": "r²SCAN", "program": "dft", "energy_above_hull_meV_per_atom": 0}, "notes_on_the_results": {"notes": ["By their coarse meshes of k-points, the list's energies can be several meV off.", "The polarisation is averaged over about 0.1 eV, and is negative since it favours the minority spin.", "The magnetic order is undecided, since the lowest states are too close to rank with confidence. One of them has opposed spins and no net moment, and the values are for another. Spins are parallel out to 2.53 Å, and opposed in all of the Gd–Mn pairs at 3.05 Å and in all at 3.10 Å.", "This is the lowest state found from 57 collinear starts. The list's distances and energies, per Gd or Mn atom, are from rougher runs with fewer k-points, on the structure relaxed from parallel spins. With the two compared states relaxed and with the full k-points, this state lies 56 meV per Gd or Mn atom below parallel spins. The list leaves out further states, from −41 up."]}}